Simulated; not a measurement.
{"formula": "Ge(BF4)2", "space_group": "C2/m", "property": "relaxed structure and formation energy", "method": {"name": "r²SCAN+rVV10", "program": "dft", "known_error": "On crystals of molecules or chains in our tests, it missed measured formation enthalpies by 0.07 eV per atom and volumes by 3% on average; but in 131 F-rich crystals, r²SCAN+rVV10, mostly without a U, made every volume smaller than the measured one, by 6% on average. Its competing phases and elements may have used any of our builds. Put on one zero, their energies agreed within 0.13 meV per atom in nine of ten, but about one magnetic run in fifty ended in another state."}, "notes": ["The hull is built from a list of measured and predicted phases of these elements, in the same method. Most of those were relaxed by a learned potential and then loosely by DFT, which in a few left the potential's cell as it was.", "A label such as F1 counts that element's sites, in the structure's order.", "The gap of a halide in r²SCAN+rVV10 is typically 25 to 35% too narrow, by our tests."], "caution": "Some of these results are doubtful; see the notes after them.", "values": {"formation_energy_eV_per_atom": -2.771, "energy_above_hull_meV_per_atom": 40, "cohesive_energy_eV_per_atom": 4.93, "band_gap_eV": 5.7, "gap_is_direct": false, "least_direct_gap_eV": 5.76, "density_g_per_cm3": 3.4, "volume_Å3_per_atom": 10.95, "magnetic_order": "none", "dimensions_of_bonding": 1, "is_polar": false, "nearest_neighbours_Å": {"B–F": 1.38, "Ge–F": 2.29}, "neighbours": {"Ge": "6 F (2 at 2.29 and 4 at 2.39 Å) [4 more F at 2.85 Å]", "B": "4 F (1 at 1.38 and 3 at 1.41 Å)", "F1": "1 B at 1.41 Å and 1 Ge at 2.29 Å (B–F–Ge 156°)", "F2": "1 B at 1.38 Å", "F3": "1 B at 1.41 Å and 1 Ge at 2.39 Å (B–F–Ge 99°)"}, "lowest_mixture_of_other_formulas": [{"formula": "BF3", "space_group": "P2_1/c", "share_of_atoms": 0.545, "formation_energy_eV_per_atom": -3.015, "structure_is_from": "the Materials Project"}, {"formula": "Ge2(BF4)F3", "space_group": "Pnma", "share_of_atoms": 0.455, "formation_energy_eV_per_atom": -2.566, "structure_is_by_analogy": true}], "energy_above_that_mixture_meV_per_atom": 40}, "structure": {"cell": {"a": 9.254, "b": 5.004, "c": 5.554, "beta": 110.54}, "sites": [["Ge", "2a", 0, 0, 0], ["B", "4i", 0.2027, 0, 0.69], ["F", "4i", 0.163, 0, 0.4203], ["F", "4i", 0.3619, 0, 0.8052], ["F", "8j", 0.137, 0.2237, 0.7658]], "relaxed_in": "r²SCAN+rVV10", "before_relaxation": {"source": "a calculated one from the Alexandria database", "space_group": "C2/m", "cell": {"a": 10.095, "b": 6.122, "c": 5.197, "beta": 104.66}, "sites": [["Ge", "2a", 0, 0, 0], ["B", "4i", 0.1988, 0, 0.676], ["F", "4i", 0.1624, 0, 0.3888], ["F", "4i", 0.3379, 0, 0.772], ["F", "8j", 0.1347, 0.1856, 0.765]]}}, "notes_on_the_results": {"notes": ["DFT reaches this structure both by itself and after a learned potential has taken the relaxation's first steps. No distortion of lower symmetry was looked for, except any that an order of spins or orbitals brings, so the crystal may be unstable against one.", "In a separate calculation of its elastic constants at 0 K, a strain lowered the structure's energy, so it came out mechanically unstable. These values are for it undistorted.", "The crystal's relaxation moved far from the starting structure.", "Through its 6 F, Ge shares edges with 2 B, and corners with 2 B. Through its 4 F, B shares an edge with 1 Ge, and a corner with 1 Ge.", "The strongest bonds, judged by their lengths, form chains, and the shortest contact between those is F–F at 2.71 Å.", "The formation energy is relative to diamond Ge, α-rhombohedral B and F₂ molecules.", "Another structure of this formula, one built by analogy with a form of SnB₂F₈, in space group C2, whose strongest bonds, judged by their lengths, form layers, lies 39 meV per atom below the crystal. That structure has a formation energy of −2.810 eV per atom and 11.6 Å³ per atom, and is listed with 11 atoms in its primitive cell. On its own mesh of k-points, that structure's gap is 6.2 eV in r²SCAN+rVV10.", "No moments survive from a start with parallel spins.", "The band gap is indirect, from a point near k = (0.01, 0.48, 0.5) to the zone-boundary point k = (1, 0, 0). The least direct gap lies at the zone-boundary point k = (0.5, 0.5, −0.5). Here k is in the reciprocal axes of the conventional cell."]}, "run_times": {"relaxation_and_ground_state": ["The learned potential PET-MAD, first guess at the structure, which DFT may not use (11 atoms): 12 s on 4 vCPUs (AMD EPYC).", "r²SCAN+rVV10 single point, 2 runs (11 atoms, spin-polarised): 8 s (72 k-points) and 11 s (60 k-points) on 4 vCPUs (AMD EPYC).", "r²SCAN+rVV10 relaxation, 2 runs (11 atoms): 8 s (360 k-points, 2 steps) and 9 s (72 k-points, 8 steps) on 16 vCPUs (AMD EPYC).", "r²SCAN+rVV10 relaxation, 2 runs (11 atoms, 48 k-points): 11 s (6 steps) and 12 s (8 steps) on 4 vCPUs (AMD EPYC).", "r²SCAN+rVV10 single point with band energies (11 atoms, 72 k-points, bands at 150 k-points): 7 s on 16 vCPUs (AMD EPYC).", "r²SCAN+rVV10 single point with band energies, 2 runs (11 atoms, 72 k-points): 7 s (bands at 15 k-points) and 8 s (bands at 43 k-points) on 4 vCPUs (AMD EPYC).", "Together these used 11 vCPU-minutes."]}}